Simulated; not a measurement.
{"formula": "Hf2ZrV9", "space_group": "R-3m", "property": "plasma frequency and Fermi velocity", "method": {"name": "r²SCAN", "program": "The DFT code and BoltzTraP2 26.3.1", "known_error": "In our tests on 28 metals, its plasma frequencies missed the measured ones by 13% in the median and were mostly too high, most of all in the magnets Fe and FeSn, at 1.7 and 2.6 times the measured."}, "notes": ["BoltzTraP2 interpolated the bands from 2288 irreducible k-points. The sums over the Fermi surface are at 300 K, without spin–orbit coupling, averaged over magnetic domains. The plasma frequency is Drude's, unscreened. All electrons are taken to have one mean free path λ, which isn't calculated. Correlations that make electrons heavier are left out.", "These are the figures of the magnetic order that is given, and can change much with that order.", "The remaining notes are on the crystal's structure and ground state.", "r²SCAN can give a metal moments that are too large, or that the real one lacks, and can choose the wrong order."], "caution": "The crystal's structure or ground state is in some doubt; see the notes after the results.", "values": {"plasma_frequency_eV": 2.16, "rms_fermi_velocity_1e5_m_per_s": 1.61, "resistivity_times_mean_free_path_1e-16_ohm_m2": 19.1, "lowest_plasma_frequency_eV": 1.63, "highest_plasma_frequency_eV": 2.38, "resistivity_times_mean_free_path_along_best_axis_1e-16_ohm_m2": 16.2, "resistivity_times_mean_free_path_along_worst_axis_1e-16_ohm_m2": 29.8, "spin_polarisation_of_current_percent": -3}, "structure": {"cell": {"a": 5.336, "c": 23.601}, "sites": [["Hf", "6c", 0, 0, 0.145], ["Zr", "3a", 0, 0, 0], ["V", "3b", 0, 0, 0.5], ["V", "6c", 0, 0, 0.3331], ["V", "18h", 0.165, 0.835, 0.2516]], "relaxed_in": "r²SCAN", "starting_structure": "a calculated one from the Alexandria database"}, "ground_state": {"method": "r²SCAN", "program": "dft", "energy_above_hull_meV_per_atom": 83, "magnetic_order": "ferrimagnetic", "kind_of_order_is_decided_in_this_method": false}, "notes_on_the_results": {"notes": ["The plasma frequency is 2.38 eV in the ab plane and 1.63 along c, with a root mean square of 2.16.", "The resistivity times λ is 16.2 × 10⁻¹⁶ Ω m² in the ab plane and 29.8 along c, with a harmonic mean of 19.1.", "The mean plasma frequency is 1.50 eV for the majority spin and 1.55 eV for the minority spin, which add in squares. In these sums the two spins have 0.44 and 0.67 states per eV and atom, with root-mean-square velocities of 1.79 and 1.48 × 10⁵ m/s. With one relaxation time, the current's spin polarisation is 3%, in favour of the minority spin.", "The remaining notes are on the crystal's structure and ground state.", "The magnetic order is undecided, since the lowest states are too close to rank with confidence.", "In its magnetic order, a distortion strains the crystal by up to 0.8% and shifts atoms by up to 0.02 Å, which is averaged out in the structure that is given."]}, "run_times": {"this_property": ["r²SCAN single point with band energies, 11 runs (12 atoms, 480 k-points, spin-polarised): from 55 s (bands at 572 k-points) to 2.8 min (bands at 320 k-points) on 16 vCPUs (Intel Xeon), summing to 20 min.", "BoltzTraP2, band interpolation and Boltzmann transport, 4 runs (12 atoms): from 5 s (24 bands, 115 irreducible k-points) to 25 s (25 bands, 2,288 irreducible k-points) on 4 vCPUs (AMD EPYC), summing to 44 s.", "Together these used 5.3 vCPU-hours."]}}